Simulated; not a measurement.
{"formula": "BaMnRuO6", "space_group": "P312", "property": "orbital make-up of the electronic states", "method": {"name": "r²SCAN+U (U = 1.7 eV on Mn), with Löwdin's projections of the states", "program": "our DFT code", "known_error": "In our tests on eleven compounds of Cr to Ni, VASP's U, which acts on other orbitals than our DFT code's, gave the d states 1 to 9 points more of the valence edge, in one made the lowest empty state another band's, and moved the d states' centre up by up to 0.4 eV and the anion's p down by up to 0.6 in the five where those were compared, while another choice of orbitals often changes a share by 10 to 60% of itself."}, "notes": ["Our DFT code projects the states on free atoms' orbitals, made orthogonal by Löwdin's method, and our own script averages over energy, so counts and shares are approximate.", "A shell's centre is the mean energy of the middle 80% of its filled states, over all its element's atoms, and its marks are the means around their 10% and 90% points. Its count includes its share of the bonds, so a formally empty shell has one too.", "What a shell has below the lowest energy that is counted, as in the 2s bands of N, O and F, is left out, so its count can be short.", "Energies are from the valence-band top, and states are counted down to −12 eV, or −17 for Ba 5p. A shell may have gaps between its marks, so its centre is a mean and needn't be a level. Weight in a distant band can pull a mark far out, and the centre too.", "The U lowers the filled states of the shell that it acts on and raises the empty ones, so these figures depend on its size.", "The shares of the highest filled and the lowest empty state are means over any states that are degenerate with them. Those within 0.3 eV can differ, since a flatter band nearby can outweigh that state.", "The rest of the states lies in shells that aren't named, such as most elements' outer s, or in no orbital, as between the atoms. Most metals' empty p shells aren't projected on, so their neighbours' counts and shares take in part of that weight.", "The empty d shell of Ba is projected on for the shares, and not for the counts.", "The d shell of Ba is wide enough to take in part of the neighbours' states, so its weight in the filled states can be too high.", "These states are calculated without spin–orbit coupling, which would split Ba 5p.", "The remaining notes are on the crystal's structure and ground state.", "r²SCAN+U can choose the wrong magnetic order, or give one to a crystal that really has none."], "caution": "The crystal's structure or ground state is in some doubt; see the notes after the results.", "structure": {"cell": {"a": 5.099, "c": 5.702}, "sites": [["Ba", "1a", 0, 0, 0], ["Mn", "1d", "1/3", "2/3", 0.5], ["Ru", "1f", "2/3", "1/3", 0.5], ["O", "6l", 0.0029, 0.3945, 0.6874]], "relaxed_in": "r²SCAN+U (U = 1.7 eV on Mn)", "starting_structure": "a calculated one from the Alexandria database"}, "values": {"filled_shells": {"Ba 5p": {"electrons_per_atom": 5.9, "centre_eV": -11.05, "lower_mark_eV": -11.1, "upper_mark_eV": -10.0}, "Mn 3d": {"electrons_per_atom": 4.8, "centre_eV": -4.24, "lower_mark_eV": -6.2, "upper_mark_eV": -1.5}, "Ru 4d": {"electrons_per_atom": 5.4, "centre_eV": -4.9, "lower_mark_eV": -6.5, "upper_mark_eV": -0.7}, "O 2p": {"electrons_per_atom": 4.9, "centre_eV": -3.28, "lower_mark_eV": -6.2, "upper_mark_eV": -1.3}}, "shares_within_0.3_eV_of_the_valence_band_top_percent": {"O 2p": 53, "Ru 4d": 39, "Mn 3d": 4, "Ba 5d": 1, "the rest": 3}, "shares_within_0.3_eV_of_the_conduction_band_bottom_percent": {"O 2p": 52, "Ru 4d": 41, "Mn 3d": 3, "Ba 5d": 1, "the rest": 3}, "shares_of_the_highest_filled_state_percent": {"O 2p": 58, "Ru 4d": 35, "Mn 3d": 5, "the rest": 2}, "shares_of_the_lowest_empty_state_percent": {"Ru 4d": 45, "O 2p": 44, "Mn 3d": 3, "Ba 5d": 3, "the rest": 4}, "other_spins_edge_below_the_valence_band_top_eV": 0.65, "other_spins_edge_above_the_conduction_band_bottom_eV": 0.61, "top_and_bottom_have_opposite_spins": false}, "ground_state": {"method": "r²SCAN+U", "program": "our DFT code", "energy_above_hull_meV_per_atom": 14, "magnetic_order": "ferrimagnetic", "kind_of_order_is_decided_in_this_method": false}, "notes_on_the_results": {"notes": ["The highest energy at which Ba 5p holds most of the states is −10.81 eV, and the next band begins 4.10 eV above that.", "The remaining notes are on the crystal's structure and ground state.", "The magnetic order is undecided, since the lowest states are too close to rank with confidence.", "A distortion to a lower symmetry strains the crystal by up to 1.8% and shifts atoms by up to 0.05 Å, which is averaged out in the structure that is given.", "The electrons with a U may settle in several states, and this is the lowest that a search found in this cell.", "The crystal has moments on Ru, which has no U, and in our tests on such compounds so narrow a gap in r²SCAN+U was typically a seventh of HSE06's.", "The ground state leaves out spin–orbit coupling, which is strong on Ru, and can change or remove the moments, and with them the order and any gap."]}, "run_times": {"this_property": ["Our DFT code, r²SCAN+U single point with density of states, 2 runs (9 atoms, 245 k-points, 1,690-point k-mesh for the density of states, spin-polarised): 67 to 87 s each on 16 vCPUs (AMD EPYC).", "Of these, the runs added for the analysis of the shells (methods run: r²SCAN+U) used 18 vCPU-minutes.", "Of these, the runs added for the analysis of the band edges (methods run: r²SCAN+U) used 23 vCPU-minutes.", "A calculation may also rest on runs that weren't added for it."]}}